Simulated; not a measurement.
{"formula": "RbSe2IO8", "space_group": "C2/m", "property": "refractive index and optical absorption", "method": {"name": "r²SCAN by independent particles, moved to HSE06's gap, without excitons, local fields, phonons or spin–orbit coupling", "program": "dft", "known_error": "In our tests on 54 crystals with direct gaps over 1.2 eV, it missed the refractive index measured below the gap by 3% on average, while Abbe numbers were about a quarter too high, and absorption near the edge was often only half the measured."}, "notes": ["If p, d or f levels of I form a band edge, spin–orbit coupling mixes them, which can brighten a weak or forbidden transition, though not one that parity forbids, and can shrink the spread between polarisations.", "The onsets share the error of HSE06's gap. In our tests on 150 semiconductors to which it gave 1 to 4 eV, HSE06 missed the measured gap by 0.3 eV on average, and was up to about 1 eV too narrow in ionic ones.", "Coordinates of k are in the reciprocal axes of the conventional cell.", "The remaining notes are on the crystal's structure and ground state.", "The gap in r²SCAN is typically 20 to 30% too narrow, by our tests."], "structure": {"cell": {"a": 11.367, "b": 5.458, "c": 7.366, "beta": 117.61}, "sites": [["Rb", "2a", 0, 0, 0], ["Se", "4i", 0.2061, 0, 0.67], ["I", "2d", 0, 0.5, 0.5], ["O", "4i", 0.1749, 0, 0.4328], ["O", "4i", 0.358, 0, 0.8452], ["O", "8j", 0.1253, 0.2366, 0.7187]], "relaxed_in": "r²SCAN", "starting_structure": "a calculated one from the Alexandria database"}, "values": {"refractive_index_at_long_wavelengths": 1.88, "electronic_permittivity": 3.55, "refractive_index_at_589_nm": 1.94, "refractive_index_at_589_nm_by_polarisation": {"at 27° from c": 1.72, "along b": 2.03, "at 55° from a": 2.06}, "birefringence_at_long_wavelengths": 0.298, "birefringence_at_589_nm": 0.339, "abbe_number": 21, "onset_of_direct_absorption_at_1_per_μm_eV": 3.78, "onset_above_band_gap_eV": 0.2, "onset_of_direct_absorption_at_10_per_μm_eV": 4.39, "direct_absorption_at_589_nm_per_μm": 0, "efficiency_of_an_ideal_solar_cell_0.5_μm_thick_by_direct_absorption_percent": 0.3}, "ground_state": {"method": "r²SCAN", "program": "dft", "energy_above_hull_meV_per_atom": 30, "magnetic_order": "none"}, "notes_on_the_results": {"notes": ["Every transition is moved up by 0.94 eV, which makes the least direct gap 3.76 eV, as in HSE06. The band gap in HSE06 is 3.58 eV, and without phonons nothing is absorbed between the two.", "The transition across r²SCAN's least direct gap, at a point near k = (0.67, 0, 0), is weak: its Kane energy 2|p|²/m is 0.16 eV, as a mean over polarisations. The first transition at that point whose mean Kane energy is 1 eV or more lies 1.69 eV higher.", "Some polarisation reaches 1 per μm at 3.76 eV, and at 4.23 eV all of them do, a spread of 0.48 eV. The first polarisation lies nearly perpendicular to the bc plane and the last along b, 90° apart.", "Up to 11 eV, the mean ε₂, smoothed by 0.1 eV, has peaks of 3.7 at 4.9 eV, 4.1 at 5.5 eV, 3.8 at 6.3 eV and 3.6 at 9.7 eV."]}, "run_times": {"this_property": ["HSE06 single point with band energies (12 atoms, 60 k-points, bands at 8 k-points): 45 s on 16 vCPUs (Intel Xeon).", "r²SCAN single point with independent-particle optics (12 atoms, 100 k-points, 95 bands, k·p interpolation between the k-points): 55 s on 4 vCPUs (Intel Xeon).", "r²SCAN single point with independent-particle optics (12 atoms, 100 k-points, 1 k-point for the optics, 21 empty bands): 19 s on 4 vCPUs (Intel Xeon).", "Together these used 17 vCPU-minutes."]}}